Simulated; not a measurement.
{"formula": "Y7RhS5", "space_group": "Cmcm", "property": "plasma frequency and Fermi velocity", "method": {"name": "r²SCAN", "program": "The DFT code and BoltzTraP2 26.3.1", "known_error": "In our tests on 28 metals, its plasma frequencies missed the measured ones by 13% in the median and were mostly too high, most of all in the magnets Fe and FeSn, at 1.7 and 2.6 times the measured."}, "notes": ["BoltzTraP2 interpolated the bands from 1251 irreducible k-points. The sums over the Fermi surface are at 300 K, without spin–orbit coupling. The plasma frequency is Drude's, unscreened. All electrons are taken to have one mean free path λ, which isn't calculated. Correlations that make electrons heavier are left out."], "structure": {"cell": {"a": 3.847, "b": 12.871, "c": 23.601}, "sites": [["Y", "4c", 0, 0.4611, 0.25], ["Y", "8f", 0, 0.0901, 0.6107], ["Y", "8f", 0, 0.195, 0.1789], ["Y", "8f", 0, 0.3613, 0.5361], ["Rh", "4c", 0, 0.8056, 0.25], ["S", "4a", 0, 0, 0], ["S", "8f", 0, 0.2758, 0.0709], ["S", "8f", 0, 0.449, 0.6409]], "relaxed_in": "r²SCAN", "starting_structure": "a calculated one from the Alexandria database"}, "values": {"plasma_frequency_eV": 2.64, "rms_fermi_velocity_1e5_m_per_s": 3.71, "resistivity_times_mean_free_path_1e-16_ohm_m2": 28.6, "lowest_plasma_frequency_eV": 1.49, "highest_plasma_frequency_eV": 3.45, "resistivity_times_mean_free_path_along_best_axis_1e-16_ohm_m2": 18.0, "resistivity_times_mean_free_path_along_worst_axis_1e-16_ohm_m2": 77.9}, "ground_state": {"method": "r²SCAN", "program": "dft", "energy_above_hull_meV_per_atom": 3, "magnetic_order": "none"}, "notes_on_the_results": {"notes": ["The plasma frequency is 3.45 eV along a, 2.61 along b and 1.49 along c, with a root mean square of 2.64. On their own k-mesh, these sums have 0.43 states per eV and atom at the Fermi level.", "The resistivity times λ is 18.0 × 10⁻¹⁶ Ω m² along a, 27.2 along b and 77.9 along c, with a harmonic mean of 28.6."]}, "run_times": {"this_property": ["r²SCAN single point with band energies, 10 runs (26 atoms, 80 k-points): from 19 s (bands at 44 k-points) to 3.0 min (bands at 626 k-points) on 16 vCPUs, summing to 13 min.", "BoltzTraP2, band interpolation and Boltzmann transport, 5 runs (26 atoms, 12 bands): from 3 s (44 irreducible k-points) to 11 s (1,251 irreducible k-points) on 4 vCPUs (AMD EPYC), summing to 27 s.", "Together these used 3.5 vCPU-hours."]}}